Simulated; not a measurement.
{"formula": "CrSe2", "space_group": "P6_3/mmc", "property": "refractive index and optical absorption", "method": {"name": "r²SCAN+rVV10 by independent particles, moved to HSE06's gap, without excitons, local fields, phonons or spin–orbit coupling", "program": "dft", "known_error": "We have no test on magnets, and in our tests on 54 other crystals with direct gaps over 1.2 eV, it missed the refractive index measured below the gap by 3% on average."}, "notes": ["In a magnet one shift for all transitions is crude, and those within an ion's own shell, which colour many such crystals, are missing. Its magnetic order, with its orbitals, has less symmetry than the given structure, and so adds to any difference between polarisations. Domains, or warmth, would average that part out. Local fields would lower the index and the absorption most for light polarised perpendicular to its layers. In our tests on four layered semiconductors, that index less the one within the layers was 0.2 to 0.6 too high, so a large birefringence may be half the real one, and a small one many times too small or of the wrong sign.", "HSE06 can open a false gap in a magnetic chalcogenide, pnictide or intermetallic compound of V, Cr, Fe, Co or Ni that is really a metal, or make a real gap far too wide: in one of our tests three times the measured one.", "The onsets share the error of HSE06's gap. In our tests on 44 magnetic insulators of 3d metals, HSE06 missed the measured gap, mostly an edge of absorption, by 0.7 eV on average, and was usually too wide.", "The remaining notes are on the crystal's structure and ground state.", "Without a U, the gap in r²SCAN+rVV10 of a compound with moments on an open d shell can be several times too narrow.", "r²SCAN+rVV10 can choose the wrong magnetic order, or give one to a crystal that really has none."], "caution": "Some of these results are doubtful; see the notes after them.", "structure": {"cell": {"a": 3.304, "c": 12.893}, "sites": [["Cr", "2b", 0, 0, 0.25], ["Se", "4f", "1/3", "2/3", 0.1284]], "relaxed_in": "r²SCAN+rVV10", "starting_structure": "a calculated one from the Alexandria database"}, "values": {"refractive_index_at_long_wavelengths": 4.71, "electronic_permittivity": 22.2, "refractive_index_at_589_nm": 3.94, "refractive_index_at_589_nm_by_polarisation": {"across c": 3.97, "along c": 3.92}, "birefringence_at_long_wavelengths": 2.146, "birefringence_at_589_nm": 0.605, "abbe_number": null, "onset_of_direct_absorption_at_1_per_μm_eV": 0.67, "onset_above_band_gap_eV": 0.26, "onset_of_direct_absorption_at_10_per_μm_eV": 0.77, "direct_absorption_at_589_nm_per_μm": 26, "efficiency_of_an_ideal_solar_cell_0.5_μm_thick_by_direct_absorption_percent": 9.0}, "ground_state": {"method": "r²SCAN+rVV10", "program": "dft", "energy_above_hull_meV_per_atom": 153, "magnetic_order": "antiferromagnetic"}, "notes_on_the_results": {"notes": ["Every transition is moved up by 0.17 eV, which makes the least direct gap 0.67 eV, as in HSE06. The band gap in HSE06 is 0.41 eV, and without phonons nothing is absorbed between the two.", "The transition across r²SCAN+rVV10's least direct gap is weak: its Kane energy 2|p|²/m is 0.46 eV, as a mean over polarisations (0.68 across c and 0.00 along c). The first transition at that point whose mean Kane energy is 1 eV or more lies 1.68 eV higher.", "Some polarisation reaches 1 per μm at 0.67 eV, and at 0.79 eV all of them do, a spread of 0.13 eV. By axis, it is first reached at 0.67 eV across c and 0.79 eV along c.", "Up to 8 eV, the mean ε₂, smoothed by 0.1 eV, has peaks of 34 at 0.9 eV, 14 at 2.5 eV and 16 at 3.5 eV.", "Light of 589 nm lies above the direct gap, so the index there is the real part of a complex one, which we haven't tested and which can change fast with the wavelength. The mean index doesn't rise from 656 nm to 486, where it is 3.88 and 3.53, so it has no Abbe number.", "Sunlight (AM1.5G) offers 66.9 mA/cm² above the band gap of 0.41 eV, of which a film 500 nm thick on a mirror, with no reflection at its front, absorbs 61.1 by direct transitions. With only the radiative loss of a perfect absorber with that gap, a film's efficiency would be 9.0%.", "The order of its spins splits polarisations that the given structure makes alike, so the spread of the onsets is unsure, and the birefringence may owe something to that order.", "The remaining notes are on the crystal's structure and ground state.", "Another structure of this formula, one from the Materials Project in space group P-3m1, lies 110 meV per atom below the crystal.", "A non-collinear magnetic order, of which none was calculated, is likely to be lower.", "In its magnetic order, a distortion strains the crystal by up to 0.8% and shifts atoms by up to 0.01 Å, which is averaged out in the structure that is given."]}, "run_times": {"this_property": ["HSE06 single point with band energies (24 atoms, 18 k-points, bands at 12 k-points, spin-polarised): 81 s on 32 vCPUs (AMD EPYC).", "PBEsol+U single point, 4 runs (24 atoms, 8 k-points, spin-polarised): 13 to 20 s each on 4 vCPUs (AMD EPYC), summing to 66 s.", "PBEsol+U search for the lowest filling of the orbitals (24 atoms, 8 k-points, spin-polarised, light settings): 23 s on 4 vCPUs (AMD EPYC).", "HSE06 single point (24 atoms, 18 k-points, spin-polarised): 57 s on 16 vCPUs (AMD EPYC).", "r²SCAN+rVV10 single point with independent-particle optics (24 atoms, 320 k-points, 318 bands, k·p interpolation between the k-points, spin-polarised): 5.0 min on 16 vCPUs (AMD EPYC).", "r²SCAN+rVV10 single point with independent-particle optics (24 atoms, 320 k-points, 1 k-point for the optics, 70 empty bands, spin-polarised): 1.8 min on 16 vCPUs (AMD EPYC).", "Together these used 2.9 vCPU-hours."]}}